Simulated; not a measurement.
{"formula": "AcMnPtO6", "space_group": "P312", "property": "magnetocrystalline anisotropy and orbital moments", "method": {"name": "r²SCAN with spin–orbit coupling, by second variation with a local stand-in for r²SCAN's exchange–correlation kernel in the spins' response", "program": "dft", "known_error": "On 20 ferromagnetic metals in our tests, given their measured structures and orders, it had the measured easy direction for 15 and the anisotropy constant within a factor of two for 10, but another order can reverse its sign."}, "notes": ["The finest k-mesh has 3,584 points, with 77 empty bands and a smearing of 0.1 eV.", "The remaining notes are on the crystal's structure and ground state.", "Without a U, r²SCAN can turn an insulating oxide or halide with moments into a metal.", "r²SCAN can give a metal moments that are too large, or that the real one lacks, and can choose the wrong order."], "caution": "The crystal's structure or ground state is in some doubt; see the notes after the results.", "values": {"anisotropy_constant_MJ_per_m3": null}, "structure": {"cell": {"a": 5.126, "c": 5.343}, "sites": [["Mn", "1a", 0, 0, 0], ["Pt", "1c", "1/3", "2/3", 0], ["Ac", "1f", "2/3", "1/3", 0.5], ["O", "6l", 0.0368, 0.3201, 0.2003]], "relaxed_in": "r²SCAN", "starting_structure": "a calculated one from the Alexandria database"}, "ground_state": {"method": "r²SCAN", "program": "dft", "energy_above_hull_meV_per_atom": 56, "magnetic_order": "ferrimagnetic"}, "notes_on_the_results": {"notes": ["None of the figures below is given as a value, since it is an oxide or a halide that comes out as a metal, which is often false and then spoils the anisotropy.", "Spin–orbit coupling is added to the collinear state by second variation. In r²SCAN the spin moments within atomic spheres are Mn 2.40, Pt −0.26, O −0.06 μB. The net spin moment gives μ₀M = 0.19 T.", "The easy axis comes out as c. Spins at right angles to it, along [1 −1 0], cost 16.11 meV per magnetic atom more, so K = 21.23 MJ/m³, to within about 3.85 from the k-points and their smearing.", "Orbital moments within atomic spheres, in second variation, with the spins along c and then along [1 −1 0], and positive where parallel to the atom's spin: Mn −0.014 and −0.033; Pt 0.208 and 0.067; O 0.006 and 0.007 μB.", "The remaining notes are on the crystal's structure and ground state.", "The Mn ions lie on a symmetry axis and, by a rough count from the net moment, may have their d level partly filled. Uniform strains that split it led to no clearly lower state, but no run started from a Jahn–Teller distortion that alternates from ion to ion. So r²SCAN could have missed a gap that needs such a distortion, or an order of the orbitals or charges.", "Spin–orbit coupling takes the ground state's density of states at the Fermi level from 0.43 to 0.27 per eV per atom."]}, "run_times": {"this_property": ["r²SCAN single point with force-theorem magnetic anisotropy, 2 runs (9 atoms, 448 k-points, spin-polarised): 51 s and 2.9 min (3,584-point k-mesh for the non-self-consistent bands) on 16 vCPUs (Intel Xeon).", "pymatgen, Ewald sums of magnetic dipoles: 1 s on 4 vCPUs (AMD EPYC).", "Together these used 60 vCPU-minutes."]}}